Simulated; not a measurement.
{"formula": "YAgHfS4", "space_group": "Imma", "property": "band gap", "method": {"name": "HSE06, without phonons or spin–orbit coupling, but for the values that name the coupling", "program": "dft", "known_error": "In our tests on nine compounds of Cu with an early transition metal, HSE06 was usually too wide, by 0.3 eV on average, and in two such oxides of Ag it was within 0.25."}, "notes": ["The change that spin–orbit coupling makes to the gap is from HSE06 made self-consistent with it."], "structure": {"cell": {"a": 7.56, "b": 7.89, "c": 11.002}, "sites": [["Ag", "4e", 0, 0.25, 0.6291], ["Y", "4a", 0, 0, 0], ["Hf", "4c", 0.25, 0.25, 0.25], ["S", "8h", 0, 0.0276, 0.249], ["S", "8i", 0.2439, 0.25, 0.0198]], "relaxed_in": "r²SCAN", "starting_structure": "a calculated one from the Alexandria database"}, "values": {"band_gap_eV": 1.66, "gap_type": "direct", "valence_top_at": "Γ", "conduction_bottom_at": "Γ", "least_direct_gap_eV": 1.66, "band_gap_with_spin_orbit_eV": 1.66, "least_direct_gap_with_spin_orbit_eV": 1.66}, "ground_state": {"method": "r²SCAN", "program": "dft", "energy_above_hull_meV_per_atom": 0, "band_gap_eV": 1.08, "band_gap_with_spin_orbit_eV": 1.07, "magnetic_order": "none"}, "run_times": {"this_property": ["HSE06 single point with band energies (14 atoms, 48 k-points, bands at 1 k-point): 31 s on 16 vCPUs (AMD EPYC).", "HSE06 single point (14 atoms, 16 k-points): 11 s on 16 vCPUs (AMD EPYC).", "HSE06+SOC single point (14 atoms, 16 k-points): 58 s on 16 vCPUs (AMD EPYC).", "Together these used 27 vCPU-minutes."]}}